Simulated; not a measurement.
{"subject": "Segregation of Cl in place of Si to the (131) twin boundary of TiSi2 (C54)", "series": ["Guests in place of Si at the (131) twin boundary of TiSi2 (C54), in which the guest changes", "Cl in place of Si at the grain boundaries of TiSi2 (C54), in which the boundary changes"], "method": "Plane-wave PAW r²SCAN in our DFT code, at a cutoff of 360 eV, with no spin–orbit coupling, zero-point energy or entropy. The periodic cell has 144 sites and one guest for every 0.73 nm² of the boundary, 8.3 Å from its images. Its size is fixed, and its second boundary, whose atoms are held, is 13.7 Å away. The learned potential PET-MAD proposed forms at the boundary from 75 starts. r²SCAN relaxed 7 of those forms, mostly the likeliest to be lowest. The perfect crystal, in a cell of 96 sites, was searched likewise. Throughout, the perfect crystal included, the guest replaces one Si atom. It may prefer another sort of site, which isn't compared here. A guest beside a vacancy wasn't tried, and a large one may lie lower there. Relaxations ran to 0.015 eV/Å, looser than the program's default, on 5 k-points with a Gaussian smearing of 0.25 eV. Each energy is a single point on 27 k-points, at a smearing of 0.15 eV, with a search for lower electronic states, extrapolated to no smearing. In those the program solves a few k-points and interpolates to the rest, which isn't its default, and the search's trials take a coarser mesh. The other cells' meshes are about as dense. The other methods are such single points on r²SCAN's lowest structures, scaled to their own volume of TiSi2: PBEsol (390 eV, lengths × 0.996) and RPBE (390 eV, lengths × 1.0114). Neighbours are an element's atoms up to 1.25 times as far as its nearest. A segregation energy is a form's energy less that of the guest's lowest form in the perfect crystal, so a negative one means that the boundary binds it. Whether the guest would dissolve or precipitate isn't tested.", "known_errors": "In our tests on 6 cases in conducting compounds, twice the area moved the lowest segregation energy by 0.03 eV on average (3% of the mean size, and at most 0.05 eV), and the change in the work of separation by 0.02 eV on average (2% of the mean size, and at most 0.03 eV). Harder searches on other potentials found a form over 0.05 eV lower, in the bulk or at the boundary, in 1 of 20 random cases, and on the faces in 1 of 20. The wider cells were of NiAl, RuAl and TiN, the searches were in those, ZrN and TaN, and neither had a silicide or an antisite.", "lab_check": "Too few measurements could be compared to pass or fail our segregation energies in conducting compounds. Against the only one, a loosely measured free energy in NiAl, r²SCAN bound the guest too strongly, by 438% of the measured size.", "clean_boundary": {"method": "r²SCAN", "crystal": "C54", "disorientation_deg": 66.71, "energy_J_m2": 0.543, "excess_volume_A": -0.03, "work_of_separation_J_m2": 3.09, "roomiest_hole_radius_A": 1.89, "roomiest_hole_radius_in_the_bulk_A": 1.74, "repeat_in_coincidence_cells": 1, "found_by": "A search of 1,175 trials on interatomic potentials, ranked by the learned PET-MAD, varied the grains' slide, the boundary's number of atoms and its repeat, at the crystal's composition. r²SCAN relaxed the lowest candidates, and this is the lowest of those that ended soundly, or the simplest that ties with it."}, "in_the_perfect_crystal": [{"form": "in place of Si", "r²SCAN": {"site_without_the_guest": {"neighbours": "5 Si at a mean 2.66 Å and 5 Ti at a mean 2.67 Å", "Voronoi_volume_A3": 13.9}, "guest_to_neighbours_A": {"Ti": [2.49, 2.5, 2.67, 2.67, 2.75], "Si": [2.79, 2.79, 2.79, 2.94, 2.94, 3.22, 3.22, 3.24, 3.24]}, "guest_Voronoi_volume_A3": 14.9, "largest_move_of_the_host_A": 0.28, "guest_Bader_charge_e": -0.83}}], "at_the_boundary": [{"form": "in place of Si, 0.5 Å from the plane", "such_places_per_nm2": 2.74, "r²SCAN": {"site_without_the_guest": {"neighbours": "6 Si at a mean 2.68 Å and 4 Ti at a mean 2.67 Å", "Voronoi_volume_A3": 14.1}, "guest_to_neighbours_A": {"Ti": [2.44, 2.58, 2.67, 2.77], "Si": [2.74, 2.75, 2.83, 2.92, 2.94, 3.1, 3.14, 3.23, 3.27]}, "guest_Voronoi_volume_A3": 15.7, "largest_move_of_the_host_A": 0.31, "guest_Bader_charge_e": -0.78, "segregation_energy_eV": -0.36}}, {"form": "in place of Si, 0.4 Å from the plane", "such_places_per_nm2": 2.74, "r²SCAN": {"site_without_the_guest": {"neighbours": "5 Si at a mean 2.80 Å and 6 Ti at a mean 2.63 Å", "Voronoi_volume_A3": 14.1}, "guest_to_neighbours_A": {"Ti": [2.5, 2.52, 2.59, 2.63, 2.63, 2.78], "Si": [2.82, 2.82, 2.96, 2.97, 3.11, 3.19, 3.31, 3.33]}, "guest_Voronoi_volume_A3": 14.7, "largest_move_of_the_host_A": 0.23, "guest_Bader_charge_e": -0.87, "segregation_energy_eV": -0.29}}, {"form": "in place of Si, 1.1 Å from the plane", "such_places_per_nm2": 2.74, "r²SCAN": {"site_without_the_guest": {"neighbours": "4 Si at a mean 2.61 Å and 5 Ti at a mean 2.61 Å", "Voronoi_volume_A3": 13.8}, "guest_off_that_site_A": 0.31, "guest_to_neighbours_A": {"Ti": [2.36, 2.44, 2.46, 2.61], "Si": [2.82, 2.88, 2.88, 3.12, 3.17, 3.23, 3.26, 3.32, 3.43]}, "guest_Voronoi_volume_A3": 15.1, "largest_move_of_the_host_A": 0.56, "guest_Bader_charge_e": -0.87, "segregation_energy_eV": -0.28}}, {"form": "in place of Si, 1.5 Å from the plane", "such_places_per_nm2": 2.74, "r²SCAN": {"site_without_the_guest": {"neighbours": "5 Si at a mean 2.77 Å and 5 Ti at a mean 2.58 Å", "Voronoi_volume_A3": 14.0}, "guest_to_neighbours_A": {"Ti": [2.4, 2.49, 2.49, 2.58, 2.82], "Si": [2.62, 2.88, 3.01, 3.04, 3.14, 3.15, 3.25]}, "guest_Voronoi_volume_A3": 14.9, "largest_move_of_the_host_A": 0.3, "guest_Bader_charge_e": -0.88, "segregation_energy_eV": -0.26}}, {"form": "in place of Si, 0.9 Å from the plane (the roomiest site)", "such_places_per_nm2": 2.74, "r²SCAN": {"site_without_the_guest": {"neighbours": "5 Si at a mean 2.64 Å and 4 Ti at a mean 2.63 Å", "Voronoi_volume_A3": 14.2}, "guest_to_neighbours_A": {"Ti": [2.43, 2.52, 2.58, 2.63], "Si": [2.78, 2.79, 2.8, 2.84, 3.04, 3.12, 3.21, 3.24, 3.31]}, "guest_Voronoi_volume_A3": 15.3, "largest_move_of_the_host_A": 0.36, "guest_Bader_charge_e": -0.82, "segregation_energy_eV": -0.02}}, {"form": "in place of Si, 1.9 Å from the plane (the tightest site)", "such_places_per_nm2": 2.74, "r²SCAN": {"site_without_the_guest": {"neighbours": "6 Si at a mean 2.69 Å and 5 Ti at a mean 2.66 Å", "Voronoi_volume_A3": 13.6}, "guest_to_neighbours_A": {"Ti": [2.46, 2.51, 2.58, 2.74, 2.76], "Si": [2.74, 2.76, 2.8, 2.91, 2.96, 3.09, 3.18, 3.25]}, "guest_Voronoi_volume_A3": 14.7, "largest_move_of_the_host_A": 0.39, "guest_Bader_charge_e": -0.85, "segregation_energy_eV": 0.08}}], "lowest_form": {"segregation_energy_eV": {"r²SCAN": -0.36, "PBEsol": -0.28, "RPBE": -0.37}, "agreement": "The methods agree on the sign. In r²SCAN, PBEsol and RPBE the boundary binds the guest. They span 0.09 eV, or 24% of the largest.", "second_code": "On the same structures and the relaxations' k-points, VASP's r²SCAN differs from our DFT code's by +0.000 eV, or 0.0% of the value."}, "cohesion": {"method": "The cell is parted at the weakest cut that was found for the clean boundary (others may be as weak) by 13 Å of vacuum, with a dipole correction, and relaxed. The change in the work of separation is the guest's energy on the faces less that in its lowest form at the boundary (Rice and Wang's measure), so a positive one strengthens it and a negative one embrittles it. This is ideal brittle parting, with no plasticity, and it matters only as far as the guest gathers there. r²SCAN relaxed 3 of the potential's forms on the faces.", "lab_check": "Too few measurements could be compared to pass or fail our changes to cohesion in conducting compounds. r²SCAN had the right sign for 0 of 2 guests that mechanical tests find to strengthen NiAl's boundaries, or for 2 of 2 with the guest left where the cut finds it. No other compound was checked.", "with_the_guest_in_its_lowest_form_on_or_just_under_either_face": {"form": "1.6 Å beyond the outermost plane of a face that ends in Si and Ti, with one Si site left empty 2.2 Å away", "r²SCAN": {"site_without_the_guest": {"neighbours": "4 Ti at a mean 2.64 Å and 5 Si at a mean 2.84 Å"}, "guest_off_that_site_A": 2.22, "guest_to_neighbours_A": {"Ti": [2.41, 2.45]}, "largest_move_of_the_host_A": 0.15, "guest_Bader_charge_e": -0.71, "change_in_work_function_eV": 0.17, "segregation_energy_eV": -3.65}, "change_in_work_of_separation_eV_per_guest": {"r²SCAN": -3.3, "PBEsol": -2.9, "RPBE": -3.29}, "at_this_coverage": {"r²SCAN": {"J_m2": -0.72, "percent_of_the_clean_work": -23.4}}, "agreement": "The methods agree on the sign. In r²SCAN, PBEsol and RPBE it lowers the work of separation of the boundary. They span 0.40 eV, or 12% of the largest."}, "with_the_guest_left_where_that_cut_finds_it": {"form": "2.4 Å beyond the outermost plane of a face that ends in Si and Ti, with one Si site left empty on the other face", "r²SCAN": {"site_without_the_guest": {"neighbours": "4 Si at a mean 2.57 Å and 3 Ti at a mean 2.70 Å"}, "guest_to_neighbours_A": {"Ti": [2.23]}, "largest_move_of_the_host_A": 0.25, "guest_Bader_charge_e": -0.62, "change_in_work_function_eV": 0.89, "segregation_energy_eV": -3.17}, "change_in_work_of_separation_eV_per_guest": {"r²SCAN": -2.81, "PBEsol": -2.35, "RPBE": -2.91}, "at_this_coverage": {"r²SCAN": {"J_m2": -0.62, "percent_of_the_clean_work": -19.9}}, "agreement": "The methods agree on the sign. In r²SCAN, PBEsol and RPBE it lowers the work of this parting, which isn't the easiest. They span 0.56 eV, or 19% of the largest."}}, "structure": {"about": "The lowest form at the boundary, relaxed in r²SCAN, in Å, from the guest outwards. The boundary is normal to z.", "cell": [[6.264, 7.484, 0.0], [-3.506, 7.484, 0.0], [0.0, 0.0, 27.433]], "atoms": "Cl 0.00 0.00 0.00; Ti 1.27 2.02 0.51; Ti -1.08 0.95 2.14; Ti -0.85 1.04 -2.31; Si -2.66 -0.35 0.59; Si 2.66 -0.43 0.53; Ti 1.27 -2.46 -0.10; Si 0.10 -1.58 2.34; Si 0.20 -1.53 -2.48; Si -1.24 2.66 -0.13; Si 1.64 1.63 -2.07; Si -2.22 -1.19 -1.89; Si 1.37 0.55 2.88; Si -1.16 -2.99 0.65; Si 2.64 -1.15 -1.90; Ti -2.35 -1.91 2.74; Si 0.16 3.09 2.75; Si -3.29 1.55 -2.00; Ti -1.07 -3.58 -1.82; Ti 2.54 -1.92 2.77; Ti 0.31 3.90 -1.83; Ti 1.50 -0.08 -4.07; Ti -3.61 -2.53 -0.10; Si 3.68 2.52 -0.14; Ti 3.80 0.98 2.18; Si 0.23 4.53 0.65; Si -3.53 0.60 2.87; Si -1.10 -0.58 4.55; Si 1.40 -3.89 -2.43; Ti 4.04 1.06 -2.39; Si 1.24 -4.06 2.27; Si 0.29 2.40 -4.17; Si -0.94 -0.47 -4.72; Si 2.60 3.43 2.25; Si 2.78 3.65 -2.44; Ti -3.39 -0.09 -4.06; Si -1.21 -4.36 2.75; Si 1.34 -0.91 5.04; Ti 0.19 1.56 5.07; Si -2.21 -2.55 -4.11; Si -2.24 1.96 4.51; Ti -0.09 -5.43 0.51; Ti 0.08 -3.07 4.53; Si 2.67 -2.57 -4.11; Si -2.14 2.04 -4.68; Si 2.63 1.97 4.49; Ti 0.22 -2.96 -4.72; Si 2.76 2.05 -4.69; Si 3.79 -0.58 4.55; Si 3.95 -0.48 -4.71; Si -3.54 -0.92 5.03; Si 0.33 0.92 -6.37; Ti 1.46 4.42 4.50; Si 1.48 5.99 2.20; Si -0.98 4.04 5.10; Si -2.37 -3.43 5.10; Si -1.07 -5.07 -4.17; Si 1.58 6.06 -2.29; Ti 1.60 4.53 -4.71; Si 1.49 -1.60 -6.43; Si -1.08 -2.04 6.74; Ti -2.26 0.43 6.78; Si -0.95 -1.95 -6.93; Ti 2.63 0.44 6.78; Ti -0.85 3.39 -6.40; Ti -2.11 0.52 -6.96; Si 0.19 0.04 7.39; Si -3.40 -1.61 -6.43; Ti 2.77 0.52 -6.97; Si 1.39 7.41 -0.14; Si 1.46 2.91 6.82; Si 1.60 2.99 -7.01; Si -0.97 2.56 7.33; Ti 1.37 -2.44 7.36; Ti -1.19 -5.92 5.07; Ti -2.22 -4.09 -6.41; Si 0.09 -4.58 6.82; Si 0.22 -4.49 -7.01; Ti -3.52 -2.43 7.35; Si 0.30 5.45 6.74; Ti 0.31 -0.61 -8.69; Si -4.70 0.05 7.39; Si 0.43 5.53 -6.93; Si -0.85 1.86 -8.72; Si -2.35 -4.92 7.32; Si -1.05 -6.57 -6.37; Si 1.47 1.44 9.05; Si 1.48 -3.10 -8.66; Si -2.23 -1.07 9.08; Si 1.60 1.52 -9.21; Si 2.66 -1.07 9.08; Si -2.13 -1.01 -9.25; Si 0.23 -1.43 9.57; Si 2.75 -1.01 -9.25; Ti -0.97 1.07 9.67; Si -3.42 1.44 9.05; Ti -1.07 -3.56 9.05; Si -3.40 -3.09 -8.66; Ti -4.58 -0.61 -8.69; Ti 0.30 3.93 9.04; Si -3.29 1.52 -9.21; Ti -0.96 -3.48 -9.23; Ti 0.42 4.00 -9.23; Ti 3.91 1.07 9.66; Si 1.37 -3.95 9.64; Si -2.23 -5.63 -8.72; Si 2.74 3.54 9.64; Si -0.88 0.36 -10.92; Si 0.32 -2.17 -10.99; Si 1.61 6.06 9.57; Ti 1.42 -0.10 11.42; Ti -2.04 2.86 -10.98; Si 4.01 0.36 -10.92; Ti 1.57 -0.03 -11.59; Ti 2.85 2.86 -10.98; Si 0.32 2.36 11.47; Si -1.03 -0.58 11.69; Si 0.39 2.42 -11.54; Si -2.24 -2.64 11.34; Ti -3.46 -0.10 11.42; Si -2.12 -2.50 -11.48; Si 2.64 -2.63 11.34; Ti -3.32 -0.03 -11.59; Si 2.77 -2.50 -11.48; Si -2.15 2.16 11.80; Ti 0.22 -2.95 11.88; Si 2.73 2.16 11.80; Si 3.86 -0.58 11.69; Si 1.70 5.31 -10.99; Si -1.06 -5.12 11.47; Si -0.98 -5.06 -11.54; Ti 1.60 4.54 11.88; Ti -0.83 -1.14 -13.25; Si -1.99 1.25 -13.28; Si 0.26 -3.62 -13.08; Si 2.90 1.25 -13.28; Si 0.41 1.05 13.67; Si 1.64 3.87 -13.08; Si 1.65 -1.66 13.63; Ti -0.79 3.44 13.64; Si -3.23 -1.66 13.63; Ti -2.17 -4.05 13.64; Ti 0.55 6.34 -13.25; Si -0.97 -6.43 13.67"}, "run_times": ["relaxations with the learned potential PET-MAD, which propose the guest's sites, 3 runs (96 to 144 atoms): 32 to 354 s each on 16 vCPUs (AMD EPYC, Intel Xeon).", "r²SCAN relaxation in our DFT code, 18 runs (96 to 144 atoms): 70 to 427 s each on 8 vCPUs (AMD EPYC).", "r²SCAN single point, with a search for lower electronic states, in our DFT code, 2 runs (96 atoms): 284 to 297 s each on 8 vCPUs (AMD EPYC).", "PBEsol stresses of the perfect crystal, for its lattice, in our DFT code (6 atoms): 76 s on 16 vCPUs (AMD EPYC).", "PBEsol single point, with a search for lower electronic states, in our DFT code, 2 runs (96 atoms): 195 to 201 s each on 8 vCPUs (AMD EPYC).", "RPBE stresses of the perfect crystal, for its lattice, in our DFT code (6 atoms): 59 s on 16 vCPUs (AMD EPYC).", "RPBE single point, with a search for lower electronic states, in our DFT code, 2 runs (96 atoms): 169 to 181 s each on 8 vCPUs (AMD EPYC).", "r²SCAN single point, with a search for lower electronic states, in our DFT code, 2 runs (144 atoms): 28 to 53 s each on one H200.", "r²SCAN single point, with a search for lower electronic states, in our DFT code, 8 runs (144 atoms): 342 to 842 s each on 16 vCPUs (AMD EPYC, Intel Xeon).", "PBEsol single point, with a search for lower electronic states, in our DFT code (144 atoms): 173 s on 16 vCPUs (Intel Xeon).", "PBEsol single point, with a search for lower electronic states, in our DFT code, 4 runs (144 atoms): 22 to 29 s each on one H200.", "RPBE single point, with a search for lower electronic states, in our DFT code (144 atoms): 325 s on 16 vCPUs (AMD EPYC).", "RPBE single point, with a search for lower electronic states, in our DFT code, 4 runs (144 atoms): 20 to 29 s each on one H200."]}